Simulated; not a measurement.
{"material": "amorphous Hf₀.₇Ta₀.₃O₁.₃₁N₀.₅₆ on monolayer MoS₂", "family": "amorphous insulators on monolayer channels", "design": {"channel": "MoS2", "host": "Hf", "guest": "Ta", "share": 0.3, "nitrogen": 0.3}, "what": "one periodic stack of amorphous Hf₀.₇Ta₀.₃O₁.₃₁N₀.₅₆ and monolayer MoS₂, with two interfaces", "formula": "Hf28Mo12Ta12H8N24O54S24", "method": "A stack is periodic, with one perfect trigonal prismatic sheet of 12 formula units between the two faces of a film of the insulator. The film was melted and quenched alone by the learned potential PET-MAD, with every mass set to 25 u, and four hydrogens on each face, which extra anions balance (two H₂O in an oxide). Restraints kept it within 21 Å, the anions apart, and each hydrogen on an anion near its face. That potential, with D3's dispersion, laid the sheet on the film and set the stack's height. Then r²SCAN+rVV10 relaxed its atoms for up to about eight steps at Γ, and r²SCAN at one other k-point lined up the sheet and the film's middle by the potentials at their atoms. The insulator's edges are medians over 6 cells of the glass alone, which PET-MAD quenched and r²SCAN relaxed. They are from PBE0 with 1/ε∞ of exact exchange, in one snapshot of PET-MAD's zero-point and 300 K vibrations. The sheet is cut from the 2H crystal, as r²SCAN+rVV10 relaxes that. Its edges are the free sheet's in HSE06, each moved as spin–orbit coupling moves r²SCAN's. The code is our DFT code, but for the crystal, the spin–orbit shifts and the glass's ε∞, which are VASP's.", "check_against_measurements": {"summary": "This method failed its check, against 20 barriers for holes by photoemission on MoS₂ and WS₂ of one or more layers. A change of insulator was 1.31 eV off (root mean square), where 0.5 was allowed and predicting no change gives 1.28. The values were 1.0 eV off, and the worst, one each of TiO₂ and ZnO, 2.5 eV. Three changes of channel on silica were 0.95 eV off, against 0.57. Six conduction edges by internal photoemission were from 0.4 eV too low to 1.4 eV too high. These figures are from before hydrogen was tethered to the anions in the melt. The channel's gap, which the barrier for electrons subtracts, is unchecked, as are the density, the permittivity and the bonds.", "properties": {}}, "caveats": ["The barriers rest on the dipoles of the film's faces, which the potential and the assumed amount of hydrogen set, and the standard errors leave that out. The potential feels no long-range field, and nothing keeps a film unpolarised. So a stack's barriers are for the film's middle, between faces whose own can differ by 2 eV. An insulator that is grown on a sheet may meet it quite differently, and its screening of the sheet's gap isn't included.", "A stack has a gap if r²SCAN gives it over 0.3 eV at its one k-point. The others are averaged in, and the mean is unsound if they are the majority.", "By our own rule, a cell is partly crystallised if its cations' strongest Bragg peak is over half a perfect crystal's. Glassy ones have 0.15 to 0.4 of it, and some lie between.", "The hybrid's gaps of these glasses can miss those of real films by about 2 eV either way. Silica's is 9.9 eV against a measured 8.9 (Afanas'ev and Stesmans, 2000).", "The quick quench leaves defects in some films, such as molecules of water, or silicon with under four anions."], "against_photoemission": "This very pair wasn't compared. In the check's HfO₂ on multilayer MoS₂, the barrier for holes is 0.19 eV above the median of 2 series of measurements (whose values span 0.2 eV). Nitrogen moves the valence edge, and this design may miss by another amount.", "this_stack": {"electron_barrier_ev": 1.469, "hole_barrier_ev": 0.424, "r2scan_gap_at_one_k_point_ev": 1.432}, "mean_of_all_stacks": {"electron_barrier_ev": 1.289, "hole_barrier_ev": 0.604, "percent_with_a_gap": 100.0}, "partly_crystallised": false, "strongest_bragg_peak_of_the_cations": 0.265, "closest_pair_across_without_hydrogen": {"atoms": "S–O", "angstrom": 3.09}, "hydrogens_on_no_anion": 0, "oxygens_with_two_or_more_hydrogens": 0, "quench_ps": 13.8, "structure_from_learned_potential": {"lattice_angstrom": [[11.0, 0.0, 0.0], [-5.5, 9.526, 0.0], [0.0, 0.0, 26.147]], "sites_fractional": [["Mo", 0.1586, 0.6662, 0.0549], ["S", 0.8262, 0.3333, 0.9954], ["S", 0.8255, 0.3327, 0.1144], ["Mo", 0.3254, 0.9996, 0.0548], ["S", 0.9913, 0.6678, 0.9962], ["S", 0.9921, 0.6663, 0.1148], ["Mo", 0.1589, 0.1661, 0.0552], ["S", 0.8261, 0.8332, 0.9958], ["S", 0.8252, 0.8337, 0.1147], ["Mo", 0.3259, 0.4996, 0.0551], ["S", 0.9924, 0.166, 0.9957], ["S", 0.9921, 0.1664, 0.1146], ["Mo", 0.4928, 0.8333, 0.0546], ["S", 0.159, 0.4989, 0.996], ["S", 0.1587, 0.4997, 0.1143], ["Mo", 0.4923, 0.3327, 0.055], ["S", 0.1584, 0.9994, 0.9958], ["S", 0.1596, 0.0001, 0.1147], ["Mo", 0.6594, 0.6667, 0.0551], ["S", 0.3259, 0.3333, 0.9957], ["S", 0.3257, 0.3335, 0.1147], ["Mo", 0.8255, 0.9996, 0.055], ["S", 0.4929, 0.6662, 0.9956], ["S", 0.4924, 0.6658, 0.1138], ["Mo", 0.6593, 0.1661, 0.0546], ["S", 0.3253, 0.833, 0.9952], ["S", 0.325, 0.8332, 0.1138], ["Mo", 0.8253, 0.4992, 0.0551], ["S", 0.492, 0.166, 0.9954], ["S", 0.4926, 0.1659, 0.1142], ["Mo", 0.992, 0.8337, 0.0556], ["S", 0.659, 0.4998, 0.9957], ["S", 0.6589, 0.4997, 0.1146], ["Mo", 0.9919, 0.3324, 0.0551], ["S", 0.6596, 0.9996, 0.9951], ["S", 0.6602, 0.001, 0.1138], ["O", 0.0832, 0.1563, 0.3976], ["Ta", 0.8685, 0.9321, 0.7584], ["O", 0.1119, 0.2327, 0.2951], ["Ta", 0.9999, 0.6783, 0.4639], ["N", 0.5177, 0.0372, 0.3051], ["Hf", 0.6305, 0.0604, 0.6822], ["O", 0.0823, 0.6042, 0.891], ["N", 0.225, 0.1197, 0.4854], ["O", 0.2917, 0.1711, 0.5914], ["O", 0.0057, 0.1785, 0.5902], ["Hf", 0.4686, 0.5169, 0.3423], ["O", 0.8242, 0.1644, 0.3775], ["O", 0.6538, 0.7867, 0.4654], ["O", 0.4827, 0.1228, 0.6494], ["O", 0.7153, 0.9944, 0.5492], ["O", 0.1258, 0.1454, 0.6882], ["Ta", 0.2262, 0.1043, 0.8185], ["Hf", 0.1755, 0.8221, 0.5686], ["Ta", 0.9314, 0.7806, 0.6399], ["O", 0.7864, 0.1712, 0.6336], ["O", 0.3703, 0.4028, 0.5092], ["N", 0.0317, 0.6917, 0.3928], ["O", 0.4316, 0.1187, 0.8255], ["Hf", 0.1696, 0.2206, 0.5384], ["O", 0.9065, 0.8379, 0.7074], ["N", 0.1592, 0.8501, 0.4905], ["Hf", 0.5996, 0.4954, 0.6736], ["Hf", 0.6441, 0.268, 0.8183], ["Hf", 0.5201, 0.8131, 0.4205], ["Ta", 0.4017, 0.9792, 0.7715], ["Ta", 0.3531, 0.9793, 0.3409], ["Hf", 0.8045, 0.8763, 0.5248], ["O", 0.6427, 0.6378, 0.3847], ["O", 0.2736, 0.2815, 0.785], ["Ta", 0.0634, 0.3719, 0.2975], ["N", 0.4951, 0.1946, 0.494], ["Hf", 0.2601, 0.3544, 0.7199], ["O", 0.8718, 0.278, 0.2779], ["O", 0.2636, 0.2077, 0.8804], ["O", 0.7511, 0.7844, 0.8007], ["O", 0.7859, 0.4222, 0.7702], ["N", 0.2098, 0.5301, 0.263], ["O", 0.0967, 0.3382, 0.4982], ["N", 0.2697, 0.0182, 0.7444], ["O", 0.9372, 0.8892, 0.3677], ["Hf", 0.7544, 0.5939, 0.7995], ["Hf", 0.0468, 0.9953, 0.4436], ["Hf", 0.7509, 0.8104, 0.3195], ["Hf", 0.3559, 0.9994, 0.4634], ["O", 0.5069, 0.9335, 0.4812], ["O", 0.6192, 0.537, 0.7449], ["O", 0.3443, 0.6345, 0.4468], ["O", 0.1891, 0.6517, 0.5643], ["N", 0.885, 0.7816, 0.4658], ["O", 0.3599, 0.8687, 0.4037], ["Hf", 0.9821, 0.2602, 0.4225], ["N", 0.8234, 0.2474, 0.473], ["N", 0.2023, 0.9984, 0.3081], ["O", 0.3882, 0.9677, 0.5611], ["Hf", 0.8081, 0.495, 0.5785], ["N", 0.8149, 0.5222, 0.4939], ["N", 0.2508, 0.4425, 0.5865], ["Hf", 0.2735, 0.0901, 0.6684], ["Hf", 0.2381, 0.1909, 0.3376], ["Hf", 0.3913, 0.2851, 0.4483], ["N", 0.9567, 0.0591, 0.4964], ["N", 0.799, 0.033, 0.7189], ["N", 0.4523, 0.7003, 0.5453], ["Hf", 0.0291, 0.8056, 0.3276], ["Hf", 0.4881, 0.1983, 0.5752], ["Ta", 0.4368, 0.7102, 0.6842], ["O", 0.5469, 0.6715, 0.2877], ["N", 0.0776, 0.4261, 0.3695], ["O", 0.4116, 0.3427, 0.3055], ["N", 0.7858, 0.971, 0.2724], ["O", 0.9615, 0.69, 0.7988], ["Hf", 0.2407, 0.546, 0.5106], ["O", 0.4773, 0.8768, 0.7255], ["O", 0.8561, 0.8661, 0.5989], ["O", 0.8605, 0.7288, 0.2867], ["O", 0.6066, 0.4203, 0.4362], ["O", 0.3638, 0.5664, 0.7319], ["O", 0.652, 0.4372, 0.8473], ["N", 0.705, 0.2809, 0.556], ["O", 0.6602, 0.6279, 0.5305], ["O", 0.5954, 0.1358, 0.7514], ["Hf", 0.4759, 0.5378, 0.5722], ["O", 0.9593, 0.4245, 0.5873], ["O", 0.2344, 0.7662, 0.3197], ["O", 0.1558, 0.9387, 0.8593], ["N", 0.5347, 0.6275, 0.6466], ["N", 0.8102, 0.5778, 0.6508], ["Ta", 0.699, 0.6224, 0.4578], ["Hf", 0.7265, 0.0934, 0.3129], ["N", 0.136, 0.89, 0.6381], ["O", 0.2634, 0.665, 0.6576], ["Ta", 0.1354, 0.4889, 0.6241], ["N", 0.498, 0.845, 0.2172], ["O", 0.4004, 0.3203, 0.684], ["Hf", 0.9577, 0.1657, 0.6653], ["O", 0.9626, 0.7016, 0.5697], ["O", 0.0973, 0.5684, 0.4659], ["Hf", 0.8615, 0.2159, 0.5491], ["O", 0.0336, 0.0429, 0.7953], ["O", 0.5741, 0.4115, 0.5946], ["N", 0.3511, 0.1109, 0.3967], ["O", 0.335, 0.3766, 0.3942], ["O", 0.7347, 0.1991, 0.8625], ["O", 0.6471, 0.8975, 0.3615], ["O", 0.3029, 0.8117, 0.8088], ["O", 0.3828, 0.6542, 0.3573], ["Ta", 0.5156, 0.8872, 0.5554], ["Hf", 0.1934, 0.6301, 0.3915], ["Ta", 0.7, 0.3172, 0.4811], ["N", 0.0862, 0.3702, 0.6846], ["Hf", 0.1204, 0.7504, 0.8428], ["O", 0.5364, 0.8921, 0.6317], ["Hf", 0.3694, 0.708, 0.283], ["H", 0.4837, 0.9266, 0.2076], ["H", 0.6011, 0.887, 0.2288], ["H", 0.8633, 0.0129, 0.2459], ["H", 0.4875, 0.7893, 0.1847], ["H", 0.3046, 0.3079, 0.8775], ["H", 0.8556, 0.4328, 0.7459], ["H", 0.1005, 0.5615, 0.9198], ["H", 0.7673, 0.2117, 0.8972]]}, "structure_after_r2scan": {"lattice_angstrom": [[11.0, 0.0, 0.0], [-5.5, 9.526, 0.0], [0.0, 0.0, 26.147]], "sites_fractional": [["Mo", 0.1548, 0.6991, 0.0474], ["S", 0.8221, 0.3658, 0.9875], ["S", 0.8213, 0.3652, 0.107], ["Mo", 0.3216, 0.0324, 0.047], ["S", 0.9884, 0.7004, 0.988], ["S", 0.9884, 0.6986, 0.1074], ["Mo", 0.1553, 0.1987, 0.0473], ["S", 0.8227, 0.8658, 0.9876], ["S", 0.8214, 0.8657, 0.1073], ["Mo", 0.3221, 0.5318, 0.0474], ["S", 0.9885, 0.1987, 0.9876], ["S", 0.9884, 0.1984, 0.1071], ["Mo", 0.4883, 0.8655, 0.0469], ["S", 0.1554, 0.5318, 0.9884], ["S", 0.1551, 0.5321, 0.1071], ["Mo", 0.4888, 0.3656, 0.047], ["S", 0.1539, 0.0313, 0.9877], ["S", 0.156, 0.0329, 0.1073], ["Mo", 0.6559, 0.699, 0.0471], ["S", 0.3218, 0.3656, 0.9876], ["S", 0.3223, 0.3653, 0.107], ["Mo", 0.8217, 0.0321, 0.0472], ["S", 0.4888, 0.6986, 0.9874], ["S", 0.4889, 0.6983, 0.1064], ["Mo", 0.6549, 0.1989, 0.047], ["S", 0.321, 0.8652, 0.9871], ["S", 0.3217, 0.866, 0.1067], ["Mo", 0.822, 0.5324, 0.0473], ["S", 0.4883, 0.1988, 0.9871], ["S", 0.4884, 0.199, 0.1067], ["Mo", 0.9886, 0.866, 0.0479], ["S", 0.6559, 0.5325, 0.9873], ["S", 0.6552, 0.532, 0.1069], ["Mo", 0.988, 0.3649, 0.0475], ["S", 0.6552, 0.0322, 0.9873], ["S", 0.655, 0.0324, 0.1067], ["O", 0.094, 0.1456, 0.4015], ["Ta", 0.875, 0.931, 0.7622], ["O", 0.1129, 0.2167, 0.2984], ["Ta", 0.0061, 0.6675, 0.4671], ["N", 0.5214, 0.028, 0.3089], ["Hf", 0.6309, 0.0468, 0.685], ["O", 0.0373, 0.5677, 0.8829], ["N", 0.2267, 0.1058, 0.4908], ["O", 0.3005, 0.1676, 0.5969], ["O", 0.006, 0.1612, 0.5936], ["Hf", 0.4716, 0.5048, 0.3446], ["O", 0.8336, 0.1489, 0.3805], ["O", 0.6559, 0.7696, 0.4671], ["O", 0.4852, 0.1092, 0.6538], ["O", 0.7193, 0.9842, 0.5522], ["O", 0.1304, 0.1355, 0.6924], ["Ta", 0.2263, 0.0856, 0.8201], ["Hf", 0.1809, 0.8096, 0.5724], ["Ta", 0.9362, 0.7737, 0.6436], ["O", 0.7886, 0.1597, 0.6375], ["O", 0.3649, 0.3913, 0.5111], ["N", 0.0356, 0.6806, 0.396], ["O", 0.4333, 0.0954, 0.8312], ["Hf", 0.1728, 0.2085, 0.5432], ["O", 0.9133, 0.8362, 0.711], ["N", 0.1661, 0.8372, 0.495], ["Hf", 0.6068, 0.4846, 0.6801], ["Hf", 0.6244, 0.2704, 0.8115], ["Hf", 0.5215, 0.8005, 0.4237], ["Ta", 0.4024, 0.9588, 0.7757], ["Ta", 0.357, 0.9669, 0.3452], ["Hf", 0.8045, 0.8633, 0.5276], ["O", 0.6487, 0.6209, 0.3862], ["O", 0.2865, 0.2672, 0.7894], ["Ta", 0.0643, 0.3548, 0.3023], ["N", 0.4963, 0.184, 0.4992], ["Hf", 0.262, 0.3399, 0.7248], ["O", 0.8738, 0.2665, 0.2822], ["O", 0.2685, 0.182, 0.8843], ["O", 0.7608, 0.8002, 0.8113], ["O", 0.701, 0.4122, 0.7469], ["N", 0.21, 0.5135, 0.2675], ["O", 0.0904, 0.3225, 0.5047], ["N", 0.2727, 0.004, 0.7491], ["O", 0.9393, 0.8766, 0.3705], ["Hf", 0.7286, 0.6035, 0.7978], ["Hf", 0.0492, 0.982, 0.4472], ["Hf", 0.754, 0.7986, 0.3215], ["Hf", 0.3606, 0.9873, 0.4675], ["O", 0.5106, 0.9211, 0.485], ["O", 0.6287, 0.6075, 0.7383], ["O", 0.3478, 0.6209, 0.45], ["O", 0.1956, 0.6397, 0.5676], ["N", 0.8905, 0.7701, 0.4701], ["O", 0.3646, 0.8569, 0.4072], ["Hf", 0.986, 0.2431, 0.4267], ["N", 0.8245, 0.235, 0.4755], ["N", 0.2071, 0.9873, 0.3121], ["O", 0.3935, 0.9571, 0.5656], ["Hf", 0.8149, 0.4851, 0.5828], ["N", 0.8228, 0.511, 0.4977], ["N", 0.2523, 0.4269, 0.5899], ["Hf", 0.2773, 0.0791, 0.6718], ["Hf", 0.2426, 0.1789, 0.3406], ["Hf", 0.3915, 0.2719, 0.4523], ["N", 0.9541, 0.0459, 0.4974], ["N", 0.8037, 0.0285, 0.7233], ["N", 0.4593, 0.6893, 0.5485], ["Hf", 0.0323, 0.7939, 0.3306], ["Hf", 0.4939, 0.1874, 0.5793], ["Ta", 0.4433, 0.6924, 0.6892], ["O", 0.5481, 0.6601, 0.2901], ["N", 0.0839, 0.4111, 0.3743], ["O", 0.4142, 0.3312, 0.3075], ["N", 0.7832, 0.9575, 0.2741], ["O", 0.9276, 0.6529, 0.7936], ["Hf", 0.2436, 0.5307, 0.5135], ["O", 0.4818, 0.8642, 0.7301], ["O", 0.8574, 0.8544, 0.6018], ["O", 0.8661, 0.7206, 0.2884], ["O", 0.6084, 0.4067, 0.4423], ["O", 0.3571, 0.5496, 0.7371], ["O", 0.615, 0.4325, 0.8386], ["N", 0.7105, 0.2705, 0.5596], ["O", 0.663, 0.613, 0.5331], ["O", 0.5916, 0.1223, 0.754], ["Hf", 0.4799, 0.5233, 0.5753], ["O", 0.9644, 0.4156, 0.5917], ["O", 0.2387, 0.755, 0.323], ["O", 0.1369, 0.9072, 0.8564], ["N", 0.5282, 0.6071, 0.648], ["N", 0.8161, 0.5714, 0.6549], ["Ta", 0.7044, 0.6119, 0.4605], ["Hf", 0.729, 0.081, 0.3165], ["N", 0.1415, 0.8838, 0.641], ["O", 0.2722, 0.6554, 0.6618], ["Ta", 0.1428, 0.4803, 0.628], ["N", 0.4874, 0.842, 0.2207], ["O", 0.4099, 0.3111, 0.6927], ["Hf", 0.9611, 0.157, 0.6679], ["O", 0.9688, 0.6922, 0.5745], ["O", 0.1021, 0.5558, 0.469], ["Hf", 0.8676, 0.2057, 0.5511], ["O", 0.0406, 0.0453, 0.7984], ["O", 0.5812, 0.4014, 0.6004], ["N", 0.3564, 0.0994, 0.4007], ["O", 0.342, 0.3656, 0.397], ["O", 0.7859, 0.2827, 0.8436], ["O", 0.6505, 0.8845, 0.3645], ["O", 0.2887, 0.7846, 0.8092], ["O", 0.3871, 0.6435, 0.3608], ["Ta", 0.5198, 0.8753, 0.5596], ["Hf", 0.1963, 0.6152, 0.3949], ["Ta", 0.7024, 0.306, 0.4856], ["N", 0.0907, 0.3596, 0.688], ["Hf", 0.0968, 0.7221, 0.8346], ["O", 0.5437, 0.8779, 0.636], ["Hf", 0.3697, 0.6927, 0.2863], ["H", 0.4785, 0.9298, 0.222], ["H", 0.5915, 0.8755, 0.2288], ["H", 0.8626, 0.0021, 0.2482], ["H", 0.4679, 0.803, 0.1844], ["H", 0.3231, 0.2832, 0.8833], ["H", 0.7887, 0.4311, 0.731], ["H", 0.0872, 0.5654, 0.9129], ["H", 0.8603, 0.3527, 0.864]]}, "definitions": "The barrier for holes is the channel's valence edge less the insulator's, and that for electrons is the insulator's conduction edge less the channel's. By our own rule, the glass's valence edge passes over one filled level for every 20 anions, which in oxides usually puts it 0.2 to 0.7 eV under the highest, and with nitrogen can put it further. Its conduction edge passes over up to as many empty levels that are spread over fewer than ten atoms.", "run_times": ["r²SCAN and HSE06 on the channel in our DFT code, 2 runs (3 to 12 atoms): 8 to 30 s each on 16 vCPUs (AMD EPYC, Intel Xeon).", "melt, quench and vibrations of the glass with PET-MAD, 6 runs (106 atoms): 1,118 to 2,559 s each on 4 vCPUs (AMD EPYC, Intel Xeon).", "r²SCAN relaxation of the glass in our DFT code, 6 runs (106 atoms): 169 to 480 s each on 16 vCPUs (AMD EPYC).", "levels of the glass in our DFT code, once with HSE06 and twice with dielectric-dependent PBE0, 6 runs (106 atoms): 411 to 628 s each on 16 vCPUs (AMD EPYC).", "melt and quench of the film with PET-MAD, 16 runs (126 atoms): 1,849 to 2,715 s each on 4 vCPUs (AMD EPYC).", "relaxation of the sheet on the film with PET-MAD and D3, 16 runs (162 atoms): 341 to 681 s each on 4 vCPUs (AMD EPYC, Intel Xeon).", "r²SCAN+rVV10 relaxation of the stack in our DFT code, 16 runs (162 atoms): 91 to 191 s each on 16 vCPUs (AMD EPYC)."]}